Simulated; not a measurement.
{"formula": "Mg4Ta2O9", "space_group": "P-3c1", "property": "barrier to an ion's migration", "of": {"ion": "Mg", "charge": 2, "mechanism": "vacancy", "path": "the easiest that leads in all three directions"}, "method": {"name": "r²SCAN in a supercell, on paths from nudged elastic bands in the learned potential PET-MAD", "program": "The DFT code, with UPET 0.3.1 and ASE 3.30 for the paths", "known_error": "For doubly charged ions in crystals without moments we have compared only four barriers with measurements, which plain r²SCAN missed by 0.1 to 0.3 eV, three of them too low."}, "notes": ["The barrier is the least energy, above the lowest form of one isolated vacancy, at which the hops that were found join into one network in three directions. The energy to make the vacancy, its binding to other defects, and zero-point motion are left out.", "The supercell has 90 atoms and repeats every 8.9 Å, with the crystal's lattice held. The vacancy is made by removing Mg²⁺, against a uniform background charge, so no polaron goes with it.", "The potential's own figures, the hops' lengths and the size corrections come from structures that the learned potential PET-MAD relaxed and DFT didn't. The potential was trained on r²SCAN, and has no notion of charge.", "Each energy has its own size correction, for the strain between the defect and its periodic copies, which the potential finds in a cell of 270 atoms. By a sum over point charges, the charge's interaction with its copies makes the barrier too high by about 0.8 eV divided by the static permittivity, which wasn't calculated.", "An element's sites are numbered in the order in which the structure lists them.", "The search follows a limited number of forms and hops, and can miss a lower path.", "Fixed settings of the search for hops, unless a run says otherwise: BFGS relaxes the defect's forms to 0.015 eV/Å or for 150 steps, whichever comes first. Each hop is first relaxed halfway along, in up to 5 of the roomiest ways past the atoms in between. Only hops that may bear on a barrier, and a few more, get a band, by one of those ways. Another way gets one only if its middle lies below that band's top, so a lower way can be missed. A band starts with 5 to 9 images between its ends, and has springs of 1 eV/Å² and the improved tangent. FIRE moves it to 0.3 eV/Å or for 25 steps, and then, with its top image climbing and looser limits for the others, to 0.04 eV/Å or for 80 steps. A band that passes a resting place is split there. A top image that hasn't settled is then moved on its own, by BFGS. A hop is given up if its ends relax to other places, if over 0.12 eV/Å is left on its top image, or if an atom jumps over 2.2 Å between images. In a larger cell BFGS relaxes each form and saddle to 0.01 eV/Å or for 110 steps, with a saddle kept from moving along its unstable mode, or along its band if none is found. It counts as lost there if its fastest atom's distance to one of its 4 nearest neighbours changes by over 0.3 Å. Any band still running 120 minutes into the search is stopped, and so is any relaxation at 180 minutes.", "Fixed settings of the denser bands in PET-MAD: up to 12 hops that still have no saddle, and may decide the easiest path or the barrier that was asked for, get such bands from two starts, and keep the lower. Those have 7 to 35 images between their ends, whatever number the run has set, and springs of 5 eV/Å². FIRE moves them whole for up to 250 steps, and only then do their top images climb, by BFGS. They are given up 220 minutes into the search, and in this potential the search's other two limits on time are 180 minutes longer than usual.", "Fixed settings of DFT's correction of a hop: it takes up to 10 quasi-Newton steps, which start from the potential's force constants and move no atom over 0.2 Å. They end once the next is predicted to change the energy by under 0.02 eV, or 0.06 after the last that is allowed, and that change is added. A saddle whose first forces reach 0.15 eV/Å (rms) is also tested by a step off it, if any step is left.", "The values leave out spin–orbit coupling.", "The remaining notes are on the crystal's structure and ground state.", "In a wide-gap oxide of Ti, V, Nb, Ta, Mo or W, the gap in r²SCAN is typically 0 to 15% below the measured edge of absorption, by our tests."], "values": {"barrier_in_all_three_directions_eV": 1.4, "hops_calculated_in_DFT": [{"between": "the split form on Mg1/Mg2 and the split form on Mg1/Mg2", "atoms_move_in_step": false, "atoms_move_by_Å": [3.01, 1.88, 1.88], "saddle_above_the_lowest_form_eV": 1.23}, {"between": "Mg2 and Mg2", "length_Å": 3.41, "saddle_above_the_lowest_form_eV": 1.4}, {"between": "Mg1 and Mg1", "length_Å": 3.01, "saddle_above_the_lowest_form_eV": 1.41}, {"between": "Mg2 and Mg1", "length_Å": 2.9, "direction": "along c", "saddle_above_the_lowest_form_eV": 1.57}], "energy_above_the_lowest_form_eV": {"the split form on Mg1/Mg2": 0.0, "Mg2": 0.06, "Mg1": 0.19}, "neighbours_of_the_moving_ion": {"at_the_limiting_saddle": "3 O at 1.79 to 1.97 Å", "nearest_other_atom_there": "O at 2.25 Å", "nearest_O_there_had_they_not_moved": "1.52 to 1.91 Å", "nearest_O_when_it_is_on_its_lattice_site": "6 at 2.02 to 2.19 Å"}, "size_correction_in_the_barrier_eV": -0.25, "by_the_learned_potential_alone": {"barrier_in_all_three_directions_eV": 1.4, "energies_along_the_limiting_hop_without_size_correction_eV": [0.23, 0.62, 1.4, 1.65, 1.65, 1.64, 1.35, 0.59, 0.21], "limiting_hop_bows_by_Å": 0.4}}, "structure": {"cell": {"a": 5.156, "c": 14.03}, "sites": [["Mg", "4d", "1/3", "2/3", 0.0162], ["Mg", "4d", "1/3", "2/3", 0.3094], ["Ta", "4c", 0, 0, 0.1426], ["O", "6f", 0.2885, 0, 0.25], ["O", "12g", 0.0287, 0.3467, 0.9153]], "relaxed_in": "r²SCAN", "starting_structure": "a measured one from the Crystallography Open Database"}, "ground_state": {"method": "r²SCAN", "program": "dft", "energy_above_hull_meV_per_atom": 0, "magnetic_order": "none"}, "notes_on_the_results": {"notes": ["As the potential relaxes it, without DFT, the vacancy is split, with one Mg between two empty sites, Mg1 and Mg2, that lie 4.11 Å apart (that Mg has 6 O at 2.08 to 2.13 Å and 3 Ta at 3.09 Å). It is 0.10 eV higher at Mg2 and 0.10 eV higher at Mg1.", "For the lowest vacancy, 1 of the other forms and 1 of the other saddles, DFT's energy is that of a structure which the potential relaxed and DFT didn't, since DFT's forces on it were already small. The path also needs 1 other kind of hop, with a lower saddle, which this calculation left to the potential.", "On the potential's vacancy and saddle, r²SCAN found forces of 0.11 eV/Å (rms). Relaxing the saddle in r²SCAN moved atoms by up to 0.02 Å. That took 1 step for the saddle.", "Of 12 candidate hops, the potential has a finished band for 11. With no correction for the cell's size, it has the limiting hop's top at 1.65 eV. The lowest hops that this calculation left to the potential are one from the split form on Mg1/Mg2 to Mg1, of 1.88 Å along c, with its top at 0.69 eV; one from the split form on Mg1/Mg2 to Mg2, of 2.23 Å along c, at 0.89 eV. Those with no finished band include one from Mg2 to Mg1, of 3.85 Å along ⟨2 −2 1⟩, whose roughly relaxed middle lies at 2.38 eV.", "The easiest path, which crosses the crystal in the ab plane, takes 1.23 eV, by a calculation that rests partly on structures which only the potential relaxed.", "In the supercell the potential has 1.35 eV for the saddle that limits its own easiest path, and on the same structures, with no atom moved, a second potential, PET-OMat, has 1.34 eV."]}, "run_times": {"this_property": ["The learned potential PET-MAD, relaxations and nudged elastic bands for a vacancy's hops, then single points of the smaller cell in PET-OMat (89 atoms, at least 11 paths, minima and saddles relaxed again with 269 atoms): 32 min on 16 vCPUs (AMD EPYC).", "The learned potential PET-MAD, finite-difference Hessian to precondition DFT's steps, 7 runs (89 atoms): 62 s to 2.1 min each on 4 vCPUs, summing to 13 min.", "r²SCAN single point, 11 runs (89 atoms, 1 k-point, charged cell): 17 to 25 s each on 4 vCPUs (AMD EPYC), summing to 3.5 min.", "Together these used 9.5 vCPU-hours."]}}